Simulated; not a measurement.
{"formula": "C4H8Li2N8O10", "space_group": "P-1", "property": "orbital make-up of the electronic states", "method": {"name": "r²SCAN+rVV10, with Löwdin's projections of the states", "program": "our DFT code", "known_error": "In our tests on 61 crystals, our DFT code and VASP agreed within 0.05 eV on a centre and 1 point on a share nine times in ten, but another choice of orbitals often changes a share by 10 to 60% of itself, and typically moves a centre by 0.1 eV, or by 0.3 for an early metal's d and 0.7 for a metal's p."}, "notes": ["Our DFT code projects the states on free atoms' orbitals, made orthogonal by Löwdin's method, and our own script averages over energy, so counts and shares are approximate.", "A shell's centre is the mean energy of the middle 80% of its filled states, over all its element's atoms, and its marks are the means around their 10% and 90% points. Its count includes its share of the bonds, so a formally empty shell has one too.", "What a shell has below the lowest energy that is counted, as in the 2s bands of N, O and F, is left out, so its count can be short.", "Energies are from the valence-band top, and states are counted down to −12 eV. A shell may have gaps between its marks, so its centre is a mean and needn't be a level. Weight in a distant band can pull a mark far out, and the centre too.", "The shares of the highest filled and the lowest empty state are means over any states that are degenerate with them. Those within 0.3 eV can differ, since a flatter band nearby can outweigh that state.", "The rest of the states lies in shells that aren't named, such as most elements' outer s, or in no orbital, as between the atoms. Most metals' empty p shells aren't projected on, so their neighbours' counts and shares take in part of that weight.", "The remaining notes are on the crystal's structure and ground state.", "The gap in r²SCAN+rVV10 is typically 20 to 30% too narrow, by our tests."], "values": {"filled_shells": {"C 2p": {"electrons_per_atom": 2.1, "centre_eV": -5.69, "lower_mark_eV": -9.7, "upper_mark_eV": -2.0}, "O 2p": {"electrons_per_atom": 4.5, "centre_eV": -3.75, "lower_mark_eV": -7.8, "upper_mark_eV": -0.9}, "N 2p": {"electrons_per_atom": 2.8, "centre_eV": -4.25, "lower_mark_eV": -8.6, "upper_mark_eV": -0.7}, "H 1s": {"electrons_per_atom": 0.4, "centre_eV": -6.67, "lower_mark_eV": -7.9, "upper_mark_eV": -4.2}}, "shares_within_0.3_eV_of_the_valence_band_top_percent": {"N 2p": 48, "O 2p": 39, "C 2p": 11, "the rest": 1}, "shares_within_0.3_eV_of_the_conduction_band_bottom_percent": {"N 2p": 57, "O 2p": 24, "C 2p": 17, "the rest": 3}, "shares_of_the_highest_filled_state_percent": {"N 2p": 45, "O 2p": 42, "C 2p": 12, "the rest": 1}, "shares_of_the_lowest_empty_state_percent": {"N 2p": 58, "C 2p": 21, "O 2p": 19, "the rest": 2}}, "structure": {"cell": {"a": 3.38, "b": 7.111, "c": 12.326, "alpha": 81.39, "beta": 84.36, "gamma": 91.46}, "sites": [["Li", "2i", 0.0335, 0.0647, 0.2061], ["C", "2i", 0.0349, 0.4061, 0.5278], ["C", "2i", 0.0697, 0.6731, 0.3578], ["O", "2i", 0.0291, 0.1907, 0.0546], ["O", "2i", 0.2256, 0.1208, 0.5552], ["O", "2i", 0.2878, 0.824, 0.1504], ["O", "2i", 0.4687, 0.4458, 0.8796], ["O", "2i", 0.4784, 0.8055, 0.7502], ["N", "2i", 0.0501, 0.1507, 0.6567], ["N", "2i", 0.2122, 0.2767, 0.4776], ["N", "2i", 0.2582, 0.5693, 0.2864], ["N", "2i", 0.3565, 0.6541, 0.1846], ["H", "2i", 0.1367, 0.8475, -0.0012], ["H", "2i", 0.2071, 0.2897, 0.0114], ["H", "2i", 0.4436, 0.2322, 0.3212], ["H", "2i", 0.4477, 0.6841, 0.8003]], "relaxed_in": "r²SCAN+rVV10", "starting_structure": "a calculated one from the Materials Cloud three-dimensional crystals database, as copied in the data set Massive Atomic Diversity"}, "ground_state": {"method": "r²SCAN+rVV10", "program": "our DFT code", "energy_above_hull_meV_per_atom": 493, "magnetic_order": "none"}, "run_times": {"this_property": ["Our DFT code, r²SCAN+rVV10 single point with density of states (32 atoms, 96 k-points, 680-point k-mesh for the density of states): 2.8 min on 16 vCPUs (Intel Xeon)."]}}